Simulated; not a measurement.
{"formula": "Na3POS3", "space_group": "Cmc2_1", "property": "electric field gradients and quadrupole couplings", "method": {"name": "r²SCAN", "program": "dft", "known_error": "In our tests on 74 crystals, 83 quadrupole couplings of various elements lay typically 10% from the measured ones, and within 25% four times in five, though small ones can be far off."}, "notes": ["The gradients are for atoms at rest. Vzz is the tensor's principal value of largest size. A coupling is the size of eQVzz/h, for the isotope's tabulated quadrupole moment Q (Stone, IAEA, INDC(NDS)-0833, 2021). A site's number counts its element's sites in the structure's order.", "The remaining notes are on the crystal's structure and ground state.", "The gap in r²SCAN is typically 20 to 30% too narrow, by our tests."], "values": {"sites": {"Na1": {"Vzz_1e21_V_per_m2": -1.38, "asymmetry": 0.33, "Vzz_axis": "at 19° to its shortest bond (to O)", "isotope": "23Na", "quadrupole_coupling_size_MHz": 3.46, "highest_NQR_line_MHz": 1.76}, "Na2": {"Vzz_1e21_V_per_m2": -1.05, "asymmetry": 0.07, "Vzz_axis": "towards a neighbouring O", "isotope": "23Na", "quadrupole_coupling_size_MHz": 2.64, "highest_NQR_line_MHz": 1.32}, "P": {"Vzz_1e21_V_per_m2": -2.23, "asymmetry": 0.74}, "O": {"Vzz_1e21_V_per_m2": 9.2, "asymmetry": 0.05, "isotope": "17O", "quadrupole_coupling_size_MHz": 5.69, "highest_NQR_line_MHz": 1.71}, "S1": {"Vzz_1e21_V_per_m2": 17.3, "asymmetry": 0.06, "isotope": "33S", "quadrupole_coupling_size_MHz": 29.1, "highest_NQR_line_MHz": 14.6}, "S2": {"Vzz_1e21_V_per_m2": 18.4, "asymmetry": 0.04, "isotope": "33S", "quadrupole_coupling_size_MHz": 30.9, "highest_NQR_line_MHz": 15.4}}}, "structure": {"cell": {"a": 9.51, "b": 11.568, "c": 5.89}, "sites": [["Na", "4a", 0, 0.1293, 0], ["Na", "8b", 0.202, 0.3825, 0.0459], ["P", "4a", 0, 0.2942, 0.4355], ["O", "4a", 0, 0.3033, 0.1765], ["S", "4a", 0, 0.1199, 0.5208], ["S", "8b", 0.1792, 0.3674, 0.5626]], "relaxed_in": "r²SCAN", "starting_structure": "a measured one from the Crystallography Open Database"}, "ground_state": {"method": "r²SCAN", "program": "dft", "energy_above_hull_meV_per_atom": 0, "magnetic_order": "none"}, "run_times": {"this_property": ["r²SCAN single point with electric field gradients (16 atoms, 120 k-points): 17 s on 4 vCPUs (AMD EPYC)."]}}